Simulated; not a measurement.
{"formula": "ScNi3Zn2", "space_group": "P6/mmm", "property": "optical response and colour of a metal", "method": {"name": "r²SCAN", "program": "dft", "known_error": "In our tests on 21 metals, its reflectance near 633 nm missed the measured one by 4 percentage points in the median, but by 19 to 28 in copper, TiN and AuAl₂, and in an earlier test by 38 in VN."}, "notes": ["The spectrum is that of independent particles, without local fields or spin–orbit coupling. The free electrons' damping isn't calculated, but taken as 0.1 eV. The transitions between bands are smeared by 0.1 eV, and their lifetimes, which would smooth peaks and dips, are left out.", "A reflectance is a flat surface's at normal incidence, and the colour is that of its mirror reflection in daylight. They and ε are means over polarisations. The film is free-standing and has that mean ε, and the sunlight is AM1.5G. The sphere is far smaller than the wavelength, and a value for a range is a mean over photon energy.", "The lowest plasmon is taken as the first energy at which ε₁ rises through zero with an ε₂ under 2, or under 5 if that zero is sharp. The strongest peak of energy loss can lie far higher. Over 8 eV ε₁ often grazes zero, so the plasmon can be many eV wide, and another zero could have counted. Its energy hasn't been tested against measurement."], "values": {"unscreened_plasma_energy_of_free_electrons_eV": 4.47, "least_unscreened_plasma_energy_over_polarisations_eV": 3.23, "polarisation_of_plasmon_and_onset": "along c", "lowest_plasmon_eV": 12.54, "interband_onset_eV": null, "reflectance_percent": {"450 nm": 51, "550 nm": 55, "633 nm": 67, "650 nm": 69}, "permittivity_at_633_nm": {"ε1": -11, "ε2": 13}, "interband_ε2": {"0.5 eV": 95, "0.75 eV": 35, "1 eV": 42, "1.25 eV": 38, "1.5 eV": 29, "2 eV": 12, "3 eV": 13, "5 eV": 4.5}, "plasmonic_quality_−ε1/ε2_at_633_nm": 0.82, "colour_CIELAB": {"L*": 80, "a*": 7, "b*": 5, "C*": 9}, "sunlight_absorbed_by_an_opaque_piece_percent": 34, "daylight_through_a_10_nm_film_percent": 33, "width_of_hyperbolic_range_eV": 0.0, "absorption_of_a_small_sphere_in_water_um2_per_um3": {"400 to 700 nm": 19, "700 to 1350 nm": 3.7}, "mean_interband_ε2_from_800_to_2500_nm": 41}, "structure": {"cell": {"a": 4.954, "c": 3.836}, "sites": [["Sc", "1a", 0, 0, 0], ["Ni", "3g", 0.5, 0, 0.5], ["Zn", "2c", "1/3", "2/3", 0]], "relaxed_in": "r²SCAN", "starting_structure": "a calculated one from the Alexandria database"}, "ground_state": {"method": "r²SCAN", "program": "dft", "energy_above_hull_meV_per_atom": 83, "magnetic_order": "none"}, "notes_on_the_results": {"notes": ["The free electrons' plasma energy is 4.47 eV (3.2 across c and 6.2 along c). The plasmon is given for light polarised along c, where the crystal conducts best. That polarisation's ε₁ first rises through zero at 9.06 eV, but with an ε₂ of 2.6 that is too damped to count as a plasmon. With such a loss a zero counts only if its width is under a fifth of its energy, and this one's width is 3.19 eV. The lowest zero that is sharp, or has little loss, is the plasmon at 12.54 eV.", "For light polarised along c, the ε₂ of the transitions between bands is already over 1 at 0.3 eV, the lowest energy that is looked at, so no onset is given. A clear window, in which it stays under 1 just above the plasmon, is looked for only where the plasmon lies under 5 eV.", "At 633 nm, depending on the polarisation, it reflects 66% across c and 69% along c, a contrast of 3 points.", "The absorption of a small sphere of it in water has no strong, clear peak between 0.5 and 5 eV, but rises to 110 μm² per μm³ by 5 eV. The sphere's plasmon needs ε₁ near −3.5 and a small ε₂.", "From 6.21 eV to 6.94 eV, ε₁ is negative for one polarisation and positive for another, and that is the widest of several such stretches. But to count as hyperbolic it has to be larger in size than ε₂ in both, and no such range is 0.05 eV wide. Within that stretch it comes nearest at 6.68 eV, where ε is 0.52 + 4.1i across c and −0.99 + 3.3i along c."]}, "run_times": {"this_property": ["r²SCAN single point with independent-particle optics (6 atoms, 891 k-points, 93 bands, k·p interpolation between the k-points): 51 s on 4 vCPUs (AMD EPYC)."]}}